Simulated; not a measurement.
{"material": "amorphous Si₂₀As₁₃Se₆₇", "family": "selector and phase-change alloys", "design": {"base": "Se", "second": "Si", "second_percent": 20, "third": "As", "third_percent": 13, "fourth": null, "fourth_percent": 0}, "nominal_atomic_percent": {"As": 13.0, "Se": 67.0, "Si": 20.0}, "method": "One cell of this glass, which learned potentials quenched from the melt and DFT then relaxed. One cell's values scatter about the glass's. The melts were cooled under a load, which was chosen to bring six trial glasses near their measured densities. So fast a quench leaves more disorder than a real glass has, and the composition may really crystallise or unmix. VASP then calculated the cells in r²SCAN+rVV10 at one k-point, without spin. A cell counts as relaxed if no force is over 0.15 eV/Å. A learned potential proposes how the ions follow a strain or a field, and directions in which it slides are pinned. That can leave one cell's modulus a fifth too high. The moduli are Voigt's averages, an upper bound. Neighbours are counted within 0.4 Å of the sum of their covalent radii but not across four-membered rings, and their means are over the atoms. The mean bond length averages each kind of bond's median. The formation energy is from the elements' crystals and molecules, whose runs had their own cutoff and k-meshes, with no correction. The electrons' responses are plain r²SCAN's. The spectrum is of independent electrons on a finer mesh, with the empty bands raised by HSE06's shift. Tauc's line is fitted where α is 100,000 to 400,000 per cm. The index is at 1550 nm, from that spectrum alone. The index leaves out the defects' absorption, below the Tauc gap or under 0.25 eV in r²SCAN. A nearly gapless cell's index can be a fifth from the others'.", "check_against_measurements": {"summary": "Against measurements on chalcogenide films and glasses, this method's mean error, and its root-mean-square error in a change, were: density 3% low and 4% (32 cases, and 1 with no value); Young's modulus 14% low and 20% (32 cases); index 7% high and 11% (18 cases); dielectric constant κ 4% high and 24% (8 cases, and 2 with no value); Tauc gap 22% low and 29% (27 cases). Over amorphous materials of all sorts, they were 1% high and 2% for 50 bond lengths, and 1% high and 13% for 53 coordination numbers. Between like materials the Tauc gap did no better than predicting no change. There were too few cases to judge dielectric constant κ. No formation energy or thermal conductivity was compared.", "properties": {"density": {"bar": "met", "least_change_taken_as_resolved": "10%"}, "Young's modulus": {"bar": "missed, with an error in a change of 20%, against a bar of 13% and 44% for predicting no change", "least_change_taken_as_resolved": "22%"}, "refractive index": {"bar": "missed, with an error in a change of 11%, against a bar of 3.5% and 22% for predicting no change", "least_change_taken_as_resolved": "13%"}, "mean bond length": {"bar": "missed, with an error in a change of 2.7% among films, against a bar of 2% and 22% for predicting no change", "least_change_taken_as_resolved": "4%"}, "mean coordination number": {"bar": "missed, with an error in a change of 13% (15% among films), against a bar of 10% and 69% for predicting no change", "least_change_taken_as_resolved": "17%"}}, "failed": {"Tauc gap, between like materials": "an error in a change of 29%, against a bar of 9% and 24% for predicting no change"}}, "atoms_in_the_cell": {"As": 14, "Se": 68, "Si": 20}, "density_g_per_cm3": 3.718, "youngs_modulus_gpa": 13.003, "mean_coordination": 2.529, "mean_bond_length_angstrom": 2.341, "formation_energy_ev_per_atom": -0.246, "bulk_modulus_gpa": 9.548, "shear_modulus_gpa": 5.107, "failures": [], "structure_from_the_learned_potential": {"cubic_cell_side_angstrom": 14.598, "positions_angstrom": {"As": [[14.042, 3.603, 9.898], [11.108, 8.534, 9.169], [2.565, 13.773, 13.268], [11.769, 7.452, 3.85], [7.988, 3.406, 8.949], [2.23, 12.907, 7.519], [14.068, 8.715, 5.87], [13.503, 2.345, 1.787], [12.203, 6.452, 0.482], [1.666, 10.58, 11.86], [6.874, 10.358, 0.695], [6.53, 14.006, 12.311], [9.302, 13.053, 3.721], [4.401, 2.693, 1.945]], "Se": [[8.774, 3.69, 11.218], [3.22, 6.098, 14.242], [1.173, 2.986, 13.234], [13.33, 2.258, 8.04], [1.195, 11.825, 13.823], [13.196, 9.422, 3.773], [10.906, 12.07, 5.267], [2.515, 1.506, 10.098], [0.525, 8.668, 12.927], [1.669, 8.481, 1.637], [4.786, 6.535, 6.356], [2.401, 1.855, 6.57], [13.702, 14.502, 5.663], [12.214, 5.196, 9.92], [9.719, 10.453, 8.599], [9.368, 5.191, 3.879], [8.546, 0.395, 13.154], [4.864, 9.443, 14.233], [10.884, 2.341, 5.061], [6.013, 9.314, 8.917], [14.567, 11.592, 10.457], [2.394, 10.171, 3.122], [8.381, 1.855, 2.3], [8.61, 9.659, 13.708], [2.676, 12.899, 5.115], [6.172, 0.815, 10.399], [13.305, 10.596, 7.23], [6.817, 6.387, 12.972], [12.422, 6.971, 6.135], [14.345, 0.161, 11.255], [13.233, 6.001, 2.62], [9.795, 6.467, 0.735], [3.835, 12.751, 11.468], [10.534, 14.572, 9.883], [4.112, 13.511, 0.481], [11.908, 2.281, 12.447], [9.126, 7.353, 10.028], [0.281, 3.984, 0.623], [6.208, 5.018, 9.298], [11.097, 14.295, 2.632], [0.342, 7.963, 9.243], [4.494, 13.49, 8.025], [7.061, 3.119, 5.758], [7.92, 12.114, 11.111], [9.618, 9.844, 2.609], [6.16, 4.302, 1.383], [2.661, 7.373, 5.753], [8.04, 7.905, 6.409], [1.179, 4.712, 8.617], [5.173, 0.899, 3.482], [8.189, 14.351, 5.444], [2.467, 10.501, 7.894], [4.912, 7.357, 2.838], [5.114, 10.147, 5.413], [11.262, 3.206, 1.095], [4.997, 3.454, 12.431], [0.069, 3.934, 5.005], [11.443, 12.958, 12.831], [13.305, 5.934, 11.881], [11.915, 9.367, 11.255], [13.826, 0.438, 0.36], [14.246, 12.472, 2.935], [12.237, 8.921, 0.316], [9.693, 4.727, 7.751], [3.382, 4.181, 3.603], [7.411, 8.918, 2.581], [5.094, 0.82, 14.159], [1.583, 1.038, 2.935]], "Si": [[12.061, 0.141, 11.547], [10.002, 8.737, 0.652], [6.724, 4.639, 11.49], [1.923, 2.702, 4.494], [5.263, 5.065, 14.018], [10.117, 3.149, 3.063], [3.772, 7.906, 0.93], [7.243, 1.428, 4.217], [3.733, 8.754, 4.27], [4.049, 14.585, 10.02], [8.193, 8.767, 8.544], [0.815, 13.915, 4.282], [0.589, 3.158, 7.088], [0.383, 10.204, 8.729], [5.888, 8.497, 6.787], [12.46, 13.29, 4.132], [9.515, 13.528, 11.714], [13.788, 8.072, 11.224], [9.258, 3.821, 5.725], [14.012, 1.583, 12.995]]}}, "structure_relaxed_by_dft": {"cubic_cell_side_angstrom": 14.608, "positions_angstrom": {"As": [[14.154, 3.698, 9.778], [10.955, 8.801, 9.399], [2.48, 13.698, 13.235], [11.885, 7.352, 3.818], [7.972, 3.588, 8.847], [2.146, 12.799, 7.503], [14.13, 8.644, 5.94], [13.512, 2.376, 1.647], [12.548, 7.007, 0.373], [1.636, 10.39, 11.972], [6.808, 10.19, 1.341], [6.534, 14.218, 12.253], [9.331, 13.05, 3.693], [4.532, 2.588, 1.869]], "Se": [[8.828, 3.788, 11.107], [3.276, 6.129, 14.199], [1.199, 2.961, 13.125], [13.496, 2.193, 8.008], [1.167, 11.751, 13.87], [13.256, 9.357, 3.835], [10.94, 12.028, 5.207], [2.437, 1.432, 10.105], [0.41, 8.534, 13.037], [1.605, 8.46, 1.652], [5.065, 6.606, 6.299], [2.464, 1.786, 6.416], [13.753, 14.437, 5.606], [12.251, 5.176, 9.696], [9.472, 10.757, 9.114], [9.378, 5.219, 3.7], [8.547, 0.582, 13.074], [4.985, 9.441, 14.479], [10.934, 2.453, 5.024], [5.838, 9.388, 8.947], [0.037, 11.501, 10.534], [2.307, 10.102, 3.214], [8.422, 1.798, 2.266], [8.551, 9.997, 14.217], [2.658, 12.819, 5.117], [6.106, 0.844, 10.287], [13.29, 10.531, 7.275], [6.934, 6.394, 13.074], [12.491, 6.859, 6.113], [14.329, 0.071, 11.19], [13.463, 6.091, 2.393], [10.135, 6.693, 0.535], [3.902, 12.737, 11.509], [10.524, 14.443, 9.857], [4.086, 13.386, 0.416], [11.93, 2.287, 12.282], [9.016, 7.476, 10.161], [0.089, 4.076, 0.32], [6.181, 5.158, 9.373], [11.126, 14.306, 2.618], [0.229, 7.881, 9.33], [4.412, 13.418, 8.023], [7.076, 3.151, 5.657], [7.73, 12.217, 11.318], [9.466, 9.496, 3.087], [6.23, 4.28, 1.395], [2.83, 7.326, 5.93], [8.217, 8.373, 6.542], [1.275, 4.737, 8.387], [5.227, 0.857, 3.48], [8.241, 14.359, 5.445], [2.416, 10.398, 7.868], [4.751, 7.193, 2.888], [5.139, 10.198, 5.321], [11.274, 3.189, 1.015], [5.067, 3.482, 12.466], [0.089, 3.828, 4.837], [11.372, 12.989, 12.911], [12.916, 5.892, 11.847], [11.915, 9.455, 11.467], [13.83, 0.45, 0.239], [14.236, 12.401, 2.837], [12.262, 9.451, 0.682], [9.589, 4.954, 7.582], [3.239, 4.044, 3.273], [7.386, 8.308, 2.755], [5.135, 0.635, 14.184], [1.615, 0.858, 2.81]], "Si": [[12.065, 0.098, 11.525], [10.055, 8.932, 0.957], [6.785, 4.705, 11.526], [1.904, 2.542, 4.337], [5.321, 5.096, 14.054], [10.152, 3.144, 2.984], [3.718, 7.901, 0.979], [7.308, 1.41, 4.2], [3.719, 8.707, 4.324], [3.969, 14.545, 9.983], [8.055, 8.964, 8.767], [0.814, 13.803, 4.203], [0.668, 3.125, 6.941], [0.347, 10.116, 8.78], [5.982, 8.655, 6.769], [12.496, 13.254, 4.075], [9.519, 13.602, 11.762], [13.67, 7.995, 11.311], [9.257, 3.924, 5.596], [14.028, 1.585, 12.871]]}}, "run_times": ["melt and quench on a learned NEP in LAMMPS, and an anneal on PET-MAD-S 1.6, 6 runs (98 to 102 atoms): 1,008 to 1,158 s each on 4 vCPUs (AMD EPYC).", "r²SCAN+rVV10 relaxation in VASP, 6 runs (98 to 102 atoms): 344 to 1,510 s each on 16 vCPUs (AMD EPYC, Intel Xeon).", "r²SCAN response to a field in VASP, 4 runs (98 to 102 atoms): 769 to 2,119 s each on 16 vCPUs (AMD EPYC, Intel Xeon).", "r²SCAN+rVV10 force constants in VASP, 4 runs (98 to 102 atoms): 693 to 988 s each on 16 vCPUs (AMD EPYC).", "r²SCAN+rVV10 elastic constants in VASP, 6 runs (98 to 102 atoms): 870 to 1,180 s each on 16 vCPUs (AMD EPYC, Intel Xeon).", "HSE06 levels in VASP, 4 runs (98 to 102 atoms): 182 to 283 s each on 16 vCPUs (AMD EPYC).", "r²SCAN optical spectrum in VASP, 4 runs (98 to 102 atoms): 376 to 1,246 s each on 16 vCPUs (AMD EPYC, Intel Xeon)."]}